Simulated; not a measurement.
{"formula": "Sr4AgF10", "space_group": "R-3m", "property": "magnetic ground state among collinear orders", "method": {"name": "r²SCAN", "program": "dft", "known_error": "On insulators without a U in our tests, it told rightly whether a magnet has a net moment or is an antiferromagnet in 124 of 135, missed measured ordered moments by 0.4 μB on average, and gave an order to 9 of 22 that really have none. Its competing phases and elements may have used one too. Put on one zero, their energies agreed within 0.13 meV per atom in nine of ten, but about one magnetic run in fifty ended in another state."}, "notes": ["The moments are spins alone, and a site's is that within a sphere whose radius is about 0.4 of its atom's shortest bond.", "A label such as F1 counts that element's sites, in the structure's order."], "caution": "Some of these results are doubtful; see the notes after them.", "structure": {"cell": {"a": 4.109, "c": 47.955}, "sites": [["Ag", "3a", 0, 0, 0], ["Sr", "6c", 0, 0, 0.2014], ["Sr", "6c", 0, 0, 0.3954], ["F", "6c", 0, 0, 0.0443], ["F", "6c", 0, 0, 0.1492], ["F", "6c", 0, 0, 0.2538], ["F", "6c", 0, 0, 0.3462], ["F", "6c", 0, 0, 0.4481]], "relaxed_in": "r²SCAN", "starting_structure": "a calculated one from the Alexandria database"}, "values": {"magnetic_order": "ferromagnetic", "kind_of_order_is_decided_in_this_method": false, "net_moment_μB_per_formula_unit": 1.0, "magnetisation_T": 0.05, "site_moments_μB": {"Ag": 0.61, "F1": 0.11, "F4": 0.07}, "list_of_orders": [{"order": "parallel spins", "energy_meV_per_magnetic_atom": 0}, {"order": "spins opposed in none of the Ag–Ag pairs at 4.11 Å, none at 7.12 Å and all at 16.16 Å", "energy_meV_per_magnetic_atom": 0.0}, {"order": "spins opposed in 2/3 of the Ag–Ag pairs at 4.11 Å, 1/3 at 7.12 Å and 2/3 at 16.16 Å", "energy_meV_per_magnetic_atom": 0.4}, {"order": "spins opposed in 2/3 of the Ag–Ag pairs at 4.11 Å, 2/3 at 7.12 Å and 1/3 at 16.16 Å", "energy_meV_per_magnetic_atom": 0.5}]}, "ground_state": {"method": "r²SCAN", "program": "dft", "energy_above_hull_meV_per_atom": 47}, "notes_on_the_results": {"notes": ["By their coarse meshes of k-points, the list's energies can be several meV off.", "The lowest orders that were compared lie within 1 meV per magnetic atom of each other, so in this method the crystal would order only below about 10 K, if at all, unless other pairs of spins couple more strongly.", "The magnetic order is undecided, since the lowest states are too close to rank with confidence. One of them has opposed spins and no net moment, and the values are for another.", "This is the lowest state found from six collinear starts. The list's distances and energies, per Ag, are from rougher runs with fewer k-points, on the structure relaxed from parallel spins. With the full k-points, and relaxed only where that promised a gain, the best other state lies within 0.1 meV per Ag of it. The list leaves out further states, from +0.5 up.", "Without a U, the gap in r²SCAN of a compound with moments on an open d shell can be several times too narrow."]}}